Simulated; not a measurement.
{"formula": "Ca6Sb2AsP", "space_group": "P2_1/c", "property": "large polarons", "method": {"name": "r²SCAN+rVV10, by Fröhlich's model and Feynman's solution of it, from the band masses, the Born charges and the vibrations at Γ, with the response to a field in r²SCAN", "program": "dft", "known_error": "In our tests on six simple semiconductors and halides, the electrons' coupling lay within 20% of the value that follows from measurements in five (listed by Devreese, arXiv:cond-mat/0004497) and was half of it in CuCl (whose measured phonon we took from memory), and holes, edges of d or f bands and compounds of Pb, Bi or Po weren't tested."}, "notes": ["Spin–orbit coupling is left out. Where an edge is made of the levels of Sb or As, other than s levels, it can change that carrier's mass severalfold, and the other values change with the mass.", "Masses are in electron masses, at the polar phonons' energy from each band edge, and α is the Fröhlich coupling. The model leaves out short-range forces, which can trap a carrier whatever its α.", "The remaining notes are on the crystal's structure and ground state.", "The gap in r²SCAN+rVV10 is typically 20 to 30% too narrow, by our tests."], "caution": "Some of these results are doubtful; see the notes after them.", "values": {"electron_frohlich_coupling": 1.89, "electron_polaron_binding_meV": 40, "electron_polaron_mass_m_e": 1.2, "hole_frohlich_coupling": 1.51, "hole_polaron_binding_meV": 33, "hole_polaron_mass_m_e": 0.72, "mean_longitudinal_polar_phonon_meV": 21}, "structure": {"cell": {"a": 7.446, "b": 7.862, "c": 12.933, "beta": 125.13}, "sites": [["Ca", "4e", 0.1357, 0.1926, 0.4413], ["Ca", "4e", 0.251, 0.6976, 0.4402], ["Ca", "4e", 0.3712, 0.0525, 0.2526], ["Sb", "4e", 0.2296, 0.0696, 0.7498], ["As", "2a", 0, 0, 0], ["P", "2d", 0.5, 0, 0.5]], "relaxed_in": "r²SCAN+rVV10", "starting_structure": "a calculated one from the Alexandria database"}, "ground_state": {"method": "r²SCAN+rVV10", "program": "dft", "energy_above_hull_meV_per_atom": 13, "magnetic_order": "none"}, "notes_on_the_results": {"notes": ["ε∞ is 7.76 and ε₀ is 19.7, and 1/ε∞ − 1/ε₀, as a mean over directions, is 0.0769. The longitudinal polar modes that screen most lie between 9 and 39 meV. One mean stands for them only roughly.", "Electrons, at Γ: the conductivity mass is 0.82, and α uses ⟨√m⟩² = 0.84. Summed over the polar modes, α is 1.89, and with a mean phonon of 21 meV the length √(ħ/2mω) is 14.8 Å. The polaron is bound by 40.1 meV, and its mass is 1.2.", "Holes, at Γ: the conductivity mass is 0.48, and α uses ⟨√m⟩² = 0.59. Summed over the polar modes, α is 1.51, and with a mean phonon of 21 meV the length √(ħ/2mω) is 17.4 Å. The polaron is bound by 32.8 meV, and its mass is 0.72. With the band's anisotropy, the coupling is taken to add to the polaron's mass as α = 2.10 would in a round band. By direction and band, the masses run from about 0.20 to 1.5 or more, so one mass stands for them only roughly.", "With so narrow a calculated gap, ε∞ and a light band's mass can be far off, and the polarons' values with them."]}, "run_times": {"this_property": ["r²SCAN+rVV10 finite-difference Γ-point phonons with their ground state (20 atoms, 36 k-points): 3.4 min on 16 vCPUs (AMD EPYC).", "r²SCAN DFPT permittivity and Born charges with their ground state (20 atoms, 36 k-points, further k-points of its own for the field's response): 88 s on 16 vCPUs (AMD EPYC).", "r²SCAN+rVV10 single point with band energies (20 atoms, 18 k-points, bands at 105 k-points): 38 s on 16 vCPUs (Intel Xeon).", "Together these used 87 vCPU-minutes."]}}